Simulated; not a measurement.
{"formula": "K4ZnAs2", "space_group": "R-3m", "property": "point defect", "of": {"defect": "As on Zn's site"}, "method": {"name": "HSE06 supercell at one k-point, with the atoms held where r²SCAN+rVV10 left them after a search in PBEsol, and corrected for its size", "program": "VASP 6.6.1, with our DFT code for the band gap and the permittivities, and pydefect 0.10.1 for the correction"}, "notes": ["Charges from +3 to −1 were calculated, in a supercell of 56 atoms whose images lie 11.4 Å apart. There, at one mean-value k-point, away from Γ, VASP relaxed 13 defect structures with PBEsol, and then, with r²SCAN+rVV10, the best at each charge that the defect held. A relaxation stops, often at its first step in the second functional, once it is predicted to gain under 4 meV more in the first or 8 meV in the second, and that gain is counted. One that runs out of steps may have up to 50 meV left. The size correction (after Kumagai and Oba) uses a static permittivity of 6.4 to 10.3 by axis.", "Only the nearest neighbours are listed, so longer bonds may be left out.", "The remaining notes are on the crystal's structure and ground state.", "The gap in r²SCAN+rVV10 is typically 20 to 30% too narrow, by our tests."], "structure": {"cell": {"a": 5.69, "c": 26.706}, "sites": [["K", "6c", 0, 0, 0.2085], ["K", "6c", 0, 0, 0.3829], ["Zn", "3a", 0, 0, 0], ["As", "6c", 0, 0, 0.0854]], "relaxed_in": "r²SCAN+rVV10", "starting_structure": "a measured one from the Crystallography Open Database"}, "values": {"host_band_gap_eV": 1.43, "stable_charges": [1, 0], "transition_levels": [{"charges": "+1/0", "above_valence_band_eV": 0.45, "below_conduction_band_eV": 0.98}]}, "ground_state": {"method": "r²SCAN+rVV10", "program": "our DFT code", "energy_above_hull_meV_per_atom": 0, "magnetic_order": "none"}, "notes_on_the_results": {"notes": ["VASP then ran HSE06 on three of the defect's structures and on the perfect cell, with the atoms held. Those are the states that were stable in r²SCAN or might become so, and the hybrid hasn't tested any other charge. The valence-band top is the perfect cell's highest level, moved by r²SCAN's step from its k-point to the true top, and the gap of 1.4 eV is HSE06's by our DFT code.", "As the Fermi level rises through the gap, the defect's charge goes from +1 to 0. (+1/0) lies 0.45 eV above the valence-band top and 0.98 eV below the conduction-band bottom. No negative state was found to be stable in the gap (though the crossing (0/−1) lies only 0.21 eV inside the conduction band).", "Counting from the valence-band top, the study from r²SCAN+rVV10's energies, in the same gap, has (+1/0) at 0.38 eV.", "At a charge of +1, it has 2 As at 2.33 Å, where Zn had 2 As at 2.28 Å, and lies 0.9 Å off the site. At a charge of 0, with one unpaired electron and 62% of the atoms' spin on two As, it has 2 As at 2.41 Å, where Zn had 2 As at 2.28 Å, and lies 0.9 Å off the site."], "on_the_method": {"known_error": "This sort of defect wasn't checked systematically, but donors' levels deeper than 0.1 eV were 0.3 eV from measured ones on average, and anion vacancies' 0.5 eV."}}, "run_times": {"this_property": ["Our DFT code, r²SCAN single point, 2 runs (7 atoms): 5 s (32 k-points) and 8 s (196 k-points) on 4 vCPUs (AMD EPYC).", "Our DFT code, r²SCAN single point with band energies, 3 runs (7 atoms, 32 k-points): from 6 s (bands at 12 k-points) to 10 s (bands at 47 k-points) on 4 vCPUs (AMD EPYC), summing to 23 s.", "Our DFT code, HSE06 single point (7 atoms, 64 k-points): 46 s on 16 vCPUs (AMD EPYC).", "Our DFT code, r²SCAN single point with band energies (7 atoms, 108 k-points, bands at 4 k-points): 6 s on 4 vCPUs (AMD EPYC).", "Our DFT code, r²SCAN DFPT Γ-point phonons, permittivity and Born charges with their ground state (7 atoms, 108 k-points, further k-points of its own for the field's response): 30 s on 16 vCPUs (AMD EPYC).", "pydefect, finite-size charge corrections, 14 runs: 2 to 3 s each on 4 vCPUs, summing to 30 s.", "Its runs, timed or not, include those on the perfect crystal, and the semilocal search for the defect's structures."]}}